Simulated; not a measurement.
{"formula": "C3H14N2O11S2U", "space_group": "P2/c", "property": "electric field gradients and quadrupole couplings", "method": {"name": "r²SCAN+rVV10", "program": "dft", "known_error": "In our tests on 74 crystals, 83 quadrupole couplings of various elements lay typically 10% from the measured ones, and within 25% four times in five, though small ones can be far off."}, "notes": ["The gradients are for atoms at rest. Vzz is the tensor's principal value of largest size. A coupling is the size of eQVzz/h, for the isotope's tabulated quadrupole moment Q (Stone, IAEA, INDC(NDS)-0833, 2021). A site's number counts its element's sites in the structure's order. The gradients are calculated with harder PAW data than usual, which can change the gradients at elements other than U by about a tenth.", "Spin–orbit coupling is left out, which can move the gradients at and beside U. In our tests it moved some heavy elements' by next to nothing, and Bi's in Bi₂Se₃ by over half.", "Our tests had no ²H, and no ¹⁴N in a molecule. Where water or a CH₃, NH₃ or NH₄ group turns, a measured coupling is an average, and can be far smaller.", "The remaining notes are on the crystal's structure and ground state.", "Where empty 5f levels set the gap, that in r²SCAN+rVV10 can be far narrower than a hybrid functional's, and we haven't tested it against measurement.", "With spin–orbit coupling a gap in r²SCAN+rVV10 is usually too narrow, so it needn't be nearer the real one than the gap without."], "values": {"sites": {"N": {"Vzz_1e21_V_per_m2": 1.99, "asymmetry": 0.33, "isotope": "14N", "quadrupole_coupling_size_MHz": 0.982, "highest_NQR_line_MHz": 0.818}, "H1": {"Vzz_1e21_V_per_m2": 3.03, "asymmetry": 0.13, "isotope": "2H", "quadrupole_coupling_size_MHz": 0.21, "highest_NQR_line_MHz": 0.164}, "H2": {"Vzz_1e21_V_per_m2": 2.76, "asymmetry": 0.05, "isotope": "2H", "quadrupole_coupling_size_MHz": 0.191, "highest_NQR_line_MHz": 0.145}, "H3": {"Vzz_1e21_V_per_m2": 2.53, "asymmetry": 0.08, "isotope": "2H", "quadrupole_coupling_size_MHz": 0.175, "highest_NQR_line_MHz": 0.134}, "H4": {"Vzz_1e21_V_per_m2": 2.98, "asymmetry": 0.02, "isotope": "2H", "quadrupole_coupling_size_MHz": 0.206, "highest_NQR_line_MHz": 0.155}, "H5": {"Vzz_1e21_V_per_m2": 2.55, "asymmetry": 0.06, "isotope": "2H", "quadrupole_coupling_size_MHz": 0.177, "highest_NQR_line_MHz": 0.135}, "H6": {"Vzz_1e21_V_per_m2": 2.54, "asymmetry": 0.03, "isotope": "2H", "quadrupole_coupling_size_MHz": 0.176, "highest_NQR_line_MHz": 0.133}, "H7": {"Vzz_1e21_V_per_m2": 2.62, "asymmetry": 0.09, "isotope": "2H", "quadrupole_coupling_size_MHz": 0.181, "highest_NQR_line_MHz": 0.14}, "U": {"Vzz_1e21_V_per_m2": 103, "asymmetry": 0.01, "Vzz_axis": "towards a neighbouring O"}, "C1": {"Vzz_1e21_V_per_m2": -1.02, "asymmetry": 0.72}, "C2": {"Vzz_1e21_V_per_m2": 3.89, "asymmetry": 0.25}, "O1": {"Vzz_1e21_V_per_m2": -12.9, "asymmetry": 0.68, "isotope": "17O", "quadrupole_coupling_size_MHz": 8.0, "highest_NQR_line_MHz": 2.23}, "O2": {"Vzz_1e21_V_per_m2": 13.7, "asymmetry": 0.09, "isotope": "17O", "quadrupole_coupling_size_MHz": 8.47, "highest_NQR_line_MHz": 2.54}, "O3": {"Vzz_1e21_V_per_m2": 13.8, "asymmetry": 0.07, "isotope": "17O", "quadrupole_coupling_size_MHz": 8.51, "highest_NQR_line_MHz": 2.55}, "O4": {"Vzz_1e21_V_per_m2": 13.2, "asymmetry": 0.13, "isotope": "17O", "quadrupole_coupling_size_MHz": 8.15, "highest_NQR_line_MHz": 2.44}, "O5": {"Vzz_1e21_V_per_m2": 0.3, "asymmetry": 0.63, "isotope": "17O", "quadrupole_coupling_size_MHz": 0.187, "highest_NQR_line_MHz": 0.052}, "O6": {"Vzz_1e21_V_per_m2": 12.6, "asymmetry": 0.11, "isotope": "17O", "quadrupole_coupling_size_MHz": 7.79, "highest_NQR_line_MHz": 2.33}, "S": {"Vzz_1e21_V_per_m2": -2.03, "asymmetry": 0.74, "isotope": "33S", "quadrupole_coupling_size_MHz": 3.41, "highest_NQR_line_MHz": 1.86}}}, "structure": {"cell": {"a": 7.182, "b": 7.298, "c": 11.839, "beta": 99.86}, "sites": [["N", "4g", 0.3711, 0.2266, 0.043], ["H", "4g", 0.0625, 0.0304, 0.3153], ["H", "4g", 0.2933, 0.3427, 0.0515], ["H", "4g", 0.2792, 0.0581, 0.1654], ["H", "4g", 0.2938, 0.1478, 0.9804], ["H", "4g", 0.3924, 0.3278, 0.2757], ["H", "4g", 0.4932, 0.2736, 0.0172], ["H", "4g", 0.4932, 0.0075, 0.3638], ["U", "2e", 0, 0.6276, 0.25], ["C", "2f", 0.5, 0.2383, 0.25], ["C", "4g", 0.4119, 0.1184, 0.1506], ["O", "2e", 0, 0.9562, 0.25], ["O", "4g", 0.0004, 0.3672, 0.3734], ["O", "4g", 0.0207, 0.2545, 0.5647], ["O", "4g", 0.1969, 0.1054, 0.4334], ["O", "4g", 0.2496, 0.3664, 0.7898], ["O", "4g", 0.2956, 0.4016, 0.5107], ["S", "4g", 0.1333, 0.2834, 0.4715]], "relaxed_in": "r²SCAN+rVV10", "starting_structure": "a measured one from the Crystallography Open Database"}, "ground_state": {"method": "r²SCAN+rVV10", "program": "dft", "energy_above_hull_meV_per_atom": 73, "magnetic_order": "none"}, "run_times": {"this_property": ["r²SCAN+rVV10 single point with electric field gradients (66 atoms, 72 k-points, 800 eV cutoff): 82 s on 16 vCPUs (AMD EPYC)."]}}